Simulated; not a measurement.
{"subject": "In₂O₃ with Se on 1.04% of the O sites (4.8×10²⁰ cm⁻³)", "series": ["Dopants on 1.04% of the O sites of In₂O₃ (4.8×10²⁰ cm⁻³)", "Se on O in In₂O₃"], "host": {"name": "In₂O₃", "space_group": "Ia-3", "conventional_vectors_ang": {"a": [0.0, 0.0, -10.157], "b": [0.0, 10.157, 0.0], "c": [10.157, 0.0, 0.0]}, "about": "Its lattice was relaxed beforehand in our DFT code, with r²SCAN.", "conduction_edge_at": "Γ", "valence_edge_at": "0.19 of the way from Γ to H"}, "cell": {"about": "One neutral dopant in a periodic cell with the undoped lattice, so the dopants form an ordered array, all of them substitutional, with no pairs, clusters or compensating defects. It doesn't show whether so much can be dissolved, or how much of it would be active in a real sample. In particular, one neutral dopant can't form a negative DX centre by taking another's electron.", "formula": "In64O95Se", "nearest_dopants_apart_ang": 14.4, "vectors_ang": [[0.0, 10.157, 10.157], [10.157, 0.0, 10.157], [10.157, 10.157, 0.0]]}, "structure": {"method": "r²SCAN in VASP 6.6.1 (our patched build), on a k-mesh of 3×3×3, through Γ, with our own optimiser. PBEsol first relaxed 6 starts with no symmetry in a cell of 80 atoms: the dopant on its site, with its neighbours moved out or in, with a bond broken in either of two ways, and shaken. r²SCAN then relaxed the lowest few there, each with the symmetry that it nearly had, and the best once more with no symmetry and a bond stretched. The lowest, and up to three others that might be lower at this concentration, were then relaxed in this cell. A form with less symmetry is taken only if it's lower by about 0.03 eV. In r²SCAN, a dopant whose valence differs from the replaced atom's began with a moment, and unless one is given lost it, or was lower without it. A hybrid's own relaxation, which wasn't run, might trap a carrier that this leaves free.", "site": "O site, beside 4 In", "point_group": "1", "keeps_the_site's_symmetry": true, "dopant's_move_ang": 0.31, "bonds_ang": ["In 2.415", "In 2.494", "In 2.507", "In 2.571"], "the_replaced_atom's_bonds_ang": ["In 2.135", "In 2.183", "In 2.205", "In 2.228"], "atoms_near_the_dopant_ang": ["Se 0.000 0.000 0.000", "In -0.948 1.026 1.970", "In -0.832 -1.855 -1.445", "In 1.943 0.616 -1.459", "In 1.424 -1.690 1.314", "O -1.873 2.091 0.187", "O 0.560 -0.729 -2.796", "O 0.583 -0.307 2.982", "O 2.984 -0.719 0.142", "O 0.608 -3.053 -0.313", "O 0.654 2.092 -2.298", "O -2.269 -0.372 -2.294", "O -2.210 -0.693 2.490", "O -2.172 -2.674 0.144", "O 2.897 2.091 -0.300", "O 0.520 2.522 2.505", "In -0.805 0.844 -3.472", "In -0.803 3.382 -1.226", "In -3.320 1.194 -1.223", "O 0.160 -3.086 2.484", "O -2.128 2.409 -2.647", "In 2.066 3.395 1.293"]}, "lattice_strain": {"method": "r²SCAN in VASP 6.6.1 (our patched build): the doped cell's stress, less the undoped cell's and corrected for the plane waves' cutoff and the forces left on its atoms, over the host's stiffness. This is the strain that would free the cell, to first order, averaged over the dopant's orientations. It includes the free carriers' own effect. The bands below are at the undoped lattice, and the gap's further change is the undoped host's under this strain, in r²SCAN.", "known_error": "Against measured lattices, for 17 dopants in Si, Ge, diamond, GaAs, GaSb and two oxides, the median error in the strain over the dopants' density was 0.25 Å³, or 9%, with every sign right, which passed our check. In those oxides, Nb's in SrTiO₃ was 1% too large, and Sn's in In₂O₃ 37% too small. It has no layered host.", "mean_linear_strain_percent": 0.289, "linear_strain_over_the_dopants'_density_ang3": 6.05, "gap's_further_change_eV": -0.049}, "bands": {"method": "Each method is a self-consistent run in VASP 6.6.1 (our patched build) on the structure above, with a Gaussian smearing of 0.08 eV and no spin–orbit coupling. Our own script unfolds its orbitals by projecting them on the host's Bloch states. A doped cell's band edge is where most of the weight of the host's edge state has gone, so the dopant's own states may lie in the gap beyond it. Where the dopant splits degenerate states, an edge or valley is the mean of those that fold onto one k-point of the cell. Changes are from the same cell with no dopant, and an edge's own shift is against the mean potential at the cores of the host's atoms beyond the dopant's neighbours. A share on an atom is that of the weight within all the atoms' spheres. Carriers count as free where over half of their orbital (or 35%, if that gives a whole number of them) lies on the host's few states nearest the edge, or nearly all on its nearest dozen, and the edge itself holds some. Two filled orbitals that share one such state evenly count as one. The plane waves reach 430 eV, with the PAW files In_d_GW, O_GW and Se_GW. The array folds host states near the conduction edge onto each other, and the dopant's self-consistent potential mixes them. The scattering potential is the root-mean-square matrix element between those that first become nearly level, about 0.99 eV from the edge and 0.54 Å⁻¹ apart, times the cell's volume. Where a second band is nearly level at the same wavevector, the mean includes the element with it too, which may be zero by symmetry. In the Born approximation the rate of scattering between them goes as its square. It isn't a mobility, and says nothing of scattering between other states. It's left out where the dopant mixes them strongly with further levels. Levels are from the doped cell's valence edge, and their ranges are over the k-points that were run. The dopant's own are the states with over a quarter of their weight on it, within the energies that were looked at.", "known_error": "For 11 isovalent dopants in tetrahedral hosts and In₂O₃, HSE06's change of gap, with the lattice free, always had the measured sign, and a median error of 0.02 eV, or 18% (15 to 34% in the meta-GGAs). It missed our check on the differences between one host's dopants. In our tests on F in ZnO and Al in Si, a cutoff of 620 eV with finer grids moved the meta-GGAs' change of gap, Fermi level and mass by at most 1%. For Al in 54 atoms of Si, a finer k-mesh moved HSE06's by 3%, 1% and under 1%. The array's shape matters. For 147 dopants in two shapes of cell, scaled to one concentration, r²SCAN's change of gap differed by a median of 0.012 eV (28% of it), and for one in ten by over 0.04 eV, or more than its own size. ", "r²SCAN, a meta-GGA": {"k_mesh": "3×3×3, through Γ", "spin": "It was run without spin.", "outcome": "It gives no free carriers.", "undoped_gap_eV": 1.647, "gap_change_eV": 0.052, "conduction_edge": {"shift_eV": 0.043, "weight_kept_percent": 98, "on_the_dopant_percent": 0.7}, "valence_edge": {"shift_eV": -0.01, "weight_kept_percent": 94, "on_the_dopant_percent": 0.3}, "gap_between_the_cell's_filled_and_empty_bands_at_the_k_points_run_eV": 1.021, "conduction_band_at_the_level_that_one_electron_for_each_dopant_would_reach": {"slope_over_the_undoped_band's": 1.0, "with_only_the_seven_nearest_put_down_to_the_array": 1.0, "with_the_array's_own_slowing": 1.0, "weight_kept_percent": 98, "on_the_dopant_percent": 0.7, "mostly_in_its_shell": "p", "on_the_replaced_atom_when_undoped_percent": 0.4}, "scattering_potential_for_electrons_eV_ang3": 10.0, "impurity_bands_in_the_gap": [{"mean_eV": 0.3, "range_eV": [0.18, 0.43], "filled_percent": 100, "on_the_dopant_percent": 25, "on_its_neighbours_percent": 8, "can_hold_electrons": 4}, {"mean_eV": 0.67, "range_eV": [0.65, 0.68], "filled_percent": 100, "on_the_dopant_percent": 29, "on_its_neighbours_percent": 7, "can_hold_electrons": 2}], "dopant's_own_levels": [{"shell": "p", "lies": "in the gap", "mean_eV": 0.67, "range_eV": [0.65, 0.68], "filled_percent": 100, "on_the_dopant_percent": 29}], "energies_looked_at_eV": [-1.2, 5.2], "notes": ["The cell's own gap is narrower than that between these edges, since other states lie between them."]}, "TASK, a meta-GGA made for band gaps": {"k_mesh": "3×3×3, through Γ", "spin": "It was run without spin.", "outcome": "It gives no free carriers.", "undoped_gap_eV": 2.666, "gap_change_eV": 0.044, "conduction_edge": {"shift_eV": 0.036, "weight_kept_percent": 98, "on_the_dopant_percent": 0.6}, "valence_edge": {"shift_eV": -0.009, "weight_kept_percent": 94, "on_the_dopant_percent": 0.3}, "gap_between_the_cell's_filled_and_empty_bands_at_the_k_points_run_eV": 1.964, "conduction_band_at_the_level_that_one_electron_for_each_dopant_would_reach": {"slope_over_the_undoped_band's": 1.0, "with_only_the_seven_nearest_put_down_to_the_array": 1.0, "with_the_array's_own_slowing": 1.0, "weight_kept_percent": 98, "on_the_dopant_percent": 0.7, "mostly_in_its_shell": "s", "on_the_replaced_atom_when_undoped_percent": 0.4}, "scattering_potential_for_electrons_eV_ang3": 10.0, "impurity_bands_in_the_gap": [{"mean_eV": 0.2, "range_eV": [0.19, 0.22], "filled_percent": 100, "on_the_dopant_percent": 26, "on_its_neighbours_percent": 7, "can_hold_electrons": 2}, {"mean_eV": 0.46, "range_eV": [0.45, 0.47], "filled_percent": 100, "on_the_dopant_percent": 26, "on_its_neighbours_percent": 9, "can_hold_electrons": 2}, {"mean_eV": 0.73, "range_eV": [0.72, 0.75], "filled_percent": 100, "on_the_dopant_percent": 30, "on_its_neighbours_percent": 7, "can_hold_electrons": 2}], "dopant's_own_levels": [{"shell": "p", "lies": "in the gap", "mean_eV": 0.49, "range_eV": [0.19, 0.75], "filled_percent": 100, "on_the_dopant_percent": 27}], "energies_looked_at_eV": [-1.1, 6.2], "notes": ["The cell's own gap is narrower than that between these edges, since other states lie between them."]}, "LAK, a meta-GGA made for gaps and bonding": {"k_mesh": "3×3×3, through Γ", "spin": "It was run without spin.", "outcome": "It gives no free carriers.", "undoped_gap_eV": 1.917, "gap_change_eV": 0.057, "conduction_edge": {"shift_eV": 0.047, "weight_kept_percent": 98, "on_the_dopant_percent": 0.6}, "valence_edge": {"shift_eV": -0.01, "weight_kept_percent": 94, "on_the_dopant_percent": 0.3}, "gap_between_the_cell's_filled_and_empty_bands_at_the_k_points_run_eV": 1.287, "conduction_band_at_the_level_that_one_electron_for_each_dopant_would_reach": {"slope_over_the_undoped_band's": 1.0, "with_only_the_seven_nearest_put_down_to_the_array": 1.0, "with_the_array's_own_slowing": 1.0, "weight_kept_percent": 98, "on_the_dopant_percent": 0.7, "mostly_in_its_shell": "p", "on_the_replaced_atom_when_undoped_percent": 0.4}, "scattering_potential_for_electrons_eV_ang3": 13.0, "impurity_bands_in_the_gap": [{"mean_eV": 0.3, "range_eV": [0.18, 0.43], "filled_percent": 100, "on_the_dopant_percent": 24, "on_its_neighbours_percent": 8, "can_hold_electrons": 4}, {"mean_eV": 0.67, "range_eV": [0.66, 0.69], "filled_percent": 100, "on_the_dopant_percent": 29, "on_its_neighbours_percent": 7, "can_hold_electrons": 2}], "dopant's_own_levels": [{"shell": "p", "lies": "in the gap", "mean_eV": 0.67, "range_eV": [0.66, 0.69], "filled_percent": 100, "on_the_dopant_percent": 29}], "energies_looked_at_eV": [-1.2, 5.5], "notes": ["The cell's own gap is narrower than that between these edges, since other states lie between them."]}, "no_result": {"HSE06": "It wasn't run in this cell."}, "agreement": "The methods agree on the number of free carriers. At the undoped lattice the gap widens in r²SCAN, TASK and LAK."}, "run_times": ["PBEsol relaxation of a doped cell in VASP, 6 runs (80 atoms): 440 to 576 s each on 8 vCPUs (AMD EPYC, Intel Xeon).", "r²SCAN relaxation of a doped cell in VASP, 4 runs (80 to 160 atoms): 3,914 to 15,579 s each on 32 vCPUs (AMD EPYC).", "r²SCAN bands of the doped cell in VASP (160 atoms): 9,914 s on 32 vCPUs (AMD EPYC).", "r²SCAN bands of the undoped cell in VASP (160 atoms): 5,321 s on 32 vCPUs (Intel Xeon).", "TASK bands of the doped cell in VASP (160 atoms): 24,794 s on 32 vCPUs (AMD EPYC).", "TASK bands of the undoped cell in VASP (160 atoms): 5,901 s on 32 vCPUs (AMD EPYC).", "LAK bands of the doped cell in VASP (160 atoms): 7,775 s on 32 vCPUs (AMD EPYC).", "LAK bands of the undoped cell in VASP (160 atoms): 6,269 s on 32 vCPUs (AMD EPYC).", "r²SCAN stress of the doped cell in VASP (160 atoms): 14,726 s on 32 vCPUs (AMD EPYC).", "r²SCAN stress of the undoped cell in VASP (160 atoms): 5,708 s on 32 vCPUs (Intel Xeon)."]}